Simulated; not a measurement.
{"formula": "Al2CrF9", "space_group": "P-3m1", "property": "relaxed structure and formation energy", "method": {"name": "r²SCAN+U (U = 1 eV on Cr)", "program": "dft", "known_error": "On oxides and halides with a U in our tests, it missed measured formation enthalpies by 0.03 eV per atom and volumes by 1% on average. Its competing phases and elements may have used one too. Put on one zero, their energies agreed within 0.13 meV per atom in nine of ten, but about one magnetic run in fifty ended in another state."}, "notes": ["A learned potential took the relaxation's first steps, and DFT finished it. No distortion of lower symmetry was looked for, except any that an order of spins or orbitals brings, so the crystal may be unstable against one.", "The hull is built from a list of measured and predicted phases of these elements, in the same method. Most of those were relaxed by a learned potential and then loosely by DFT, which in a few left the potential's cell as it was.", "The energies of the metals with a U, and of O₂, F₂ and Cl₂, each have a shift that is fitted to measured formation enthalpies.", "In our tests on fluorides of Cr and Co, the method favoured the metal's higher valence by about 0.2 eV per metal atom, which bears on the energy above the hull.", "A label such as F1 counts that element's sites, in the structure's order.", "The formation energy is relative to fcc Al, Cr's fitted energy and F₂'s fitted energy.", "Our list of phases has no other structure of this formula, so none was compared.", "Its gap is called direct or indirect in the zone of the magnetic cell, which is twice as large as the crystal's primitive cell and folds its bands.", "In our tests on five chlorides and bromides, the gap in r²SCAN with a U was up to 1.5 eV too narrow. We have tested no fluoride, whose gap may be several eV too narrow.", "r²SCAN+U can choose the wrong magnetic order, or give one to a crystal that really has none."], "values": {"formation_energy_eV_per_atom": -3.581, "energy_above_hull_meV_per_atom": 25, "band_gap_eV": 3.97, "gap_is_direct": true, "least_direct_gap_eV": 3.97, "density_g_per_cm3": 3.11, "volume_Å3_per_atom": 12.33, "magnetic_order": "antiferromagnetic", "kind_of_order_is_decided_in_this_method": true, "net_moment_μB_per_formula_unit": 0.0, "dimensions_of_bonding": 3, "is_polar": false, "nearest_neighbours_Å": {"Al–F": 1.8, "Cr–F": 1.9}, "neighbours": {"Al": "6 F (3 at 1.80 and 3 at 1.81 Å) [AlF₆ octahedron]", "Cr": "6 F at 1.90 Å [CrF₆ octahedron]", "F1": "2 Al at 1.81 Å (180° apart)", "F2": "1 Al at 1.80 Å and 1 Cr at 1.90 Å (Al–F–Cr 180°)"}, "shortest_distances_of_other_pairs_Å": {"Al–Al": 3.61, "Al–Cr": 3.69}, "lowest_mixture_of_other_formulas": [{"formula": "AlF3", "space_group": "R-3c", "share_of_atoms": 0.667, "formation_energy_eV_per_atom": -3.886, "structure_is_from": "the Materials Project"}, {"formula": "CrF3", "space_group": "R-3c", "share_of_atoms": 0.333, "formation_energy_eV_per_atom": -3.044, "structure_is_from": "the Materials Project"}], "energy_above_that_mixture_meV_per_atom": 25}, "structure": {"cell": {"a": 5.18, "c": 6.367}, "sites": [["Al", "2d", "1/3", "2/3", 0.3407], ["Cr", "1a", 0, 0, 0], ["F", "3f", 0.5, 0, 0.5], ["F", "6i", 0.1711, 0.8289, 0.1753]], "relaxed_in": "r²SCAN+U (U = 1 eV on Cr)", "before_relaxation": {"source": "a calculated one, made by putting other elements into a structure from the Materials Project or the Crystallography Open Database and relaxing it with the learned potential PET-OMat", "space_group": "P-3m1", "cell": {"a": 5.248, "c": 6.49}, "sites": [["Al", "2d", "1/3", "2/3", 0.3415], ["Cr", "1a", 0, 0, 0], ["F", "3f", 0.5, 0, 0.5], ["F", "6i", 0.1716, 0.8284, 0.1768]]}}, "notes_on_the_results": {"notes": ["The lowest orders that were compared lie within 1 meV per magnetic atom of each other, so in this method the crystal would order only below about 10 K, if at all, unless other pairs of spins couple more strongly.", "Through its 6 F, Al shares corners with 3 Al (Al–F–Al 180°) and 3 Cr. Through its 6 F, Cr shares corners with 6 Al.", "Occupations of the d shells' natural orbitals, out of 1 for each spin, with U = 1 eV on Cr: Cr, majority 0.97 × 3, 0.22 × 2 and minority 0.19 × 2, 0.09 × 3."]}, "run_times": {"relaxation_and_ground_state": ["r²SCAN+U single point, 8 runs: from 3 s (12 atoms, 36 k-points, light settings) to 13 s (12 atoms, 288 k-points, spin-polarised) on 4 vCPUs, summing to 54 s.", "r²SCAN+U single point (24 atoms, 144 k-points, spin-polarised): 13 s on 16 vCPUs (AMD EPYC).", "r²SCAN+U relaxation (12 atoms, 72 k-points, spin-polarised, 6 steps): 9 s on 4 vCPUs (AMD EPYC 9R45).", "r²SCAN+U single point with band energies, 2 runs (24 atoms, 144 k-points, spin-polarised): 78 s (bands at 92 k-points) and 80 s (bands at 31 k-points) on 4 vCPUs (Intel Xeon).", "Together these used 18 vCPU-minutes."]}}